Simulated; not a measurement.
{"formula": "Ba2CaV2O8", "space_group": "R-3m", "property": "large polarons", "method": {"name": "r²SCAN, by Fröhlich's model and Feynman's solution of it, from the band masses, the Born charges and the vibrations at Γ", "program": "dft", "known_error": "In our tests on six simple semiconductors and halides, the electrons' coupling lay within 20% of the value that follows from measurements in five (listed by Devreese, arXiv:cond-mat/0004497) and was half of it in CuCl (whose measured phonon we took from memory), and holes, edges of d or f bands and compounds of Pb, Bi or Po weren't tested."}, "notes": ["Masses are in electron masses, at the polar phonons' energy from each band edge, and α is the Fröhlich coupling. The model leaves out short-range forces, which can trap a carrier whatever its α.", "Here k is in the reciprocal vectors of the cell that is given.", "The remaining notes are on the crystal's structure and ground state.", "In our tests on thirteen oxides of pentavalent V, the gap in r²SCAN was from 13% narrower than the measured one to 30% wider, and more often wider."], "caution": "Some of these results are doubtful; see the notes after them.", "values": {"electron_frohlich_coupling": null, "electron_polaron_binding_meV": null, "electron_polaron_mass_m_e": null, "hole_frohlich_coupling": null, "hole_polaron_binding_meV": null, "hole_polaron_mass_m_e": null, "mean_longitudinal_polar_phonon_meV": null}, "structure": {"cell": {"a": 5.711, "c": 20.779}, "sites": [["Ba", "6c", 0, 0, 0.2014], ["Ca", "3a", 0, 0, 0], ["V", "6c", 0, 0, 0.4006], ["O", "6c", 0, 0, 0.3203], ["O", "18h", 0.1685, 0.8315, 0.0939]], "relaxed_in": "r²SCAN", "starting_structure": "a calculated one from the Open Quantum Materials Database"}, "ground_state": {"method": "r²SCAN", "program": "dft", "energy_above_hull_meV_per_atom": 54, "magnetic_order": "none"}, "notes_on_the_results": {"notes": ["A vibration at Γ is imaginary, at 69i cm⁻¹, so the crystal would distort. That vibration's kinetic energy is 62% O and 37% Ca.", "ε∞ is 3.70. What follows is for the undistorted crystal, and leaves out any vibration that stays imaginary with the long wave's own field. By the others, 1/ε∞ − 1/ε₀, as a mean over directions, is 0.207. The longitudinal polar modes that screen most lie between 28 and 119 meV. One mean stands for them only roughly. Of all this, only ε∞ counts as a value.", "Electrons, at the zone-boundary point k = (0.5, 0, 0.5): the conductivity mass is 2.1, and α uses ⟨√m⟩² = 2.2. Summed over the polar modes, α is 5.73, and with a mean phonon of 43 meV the length √(ħ/2mω) is 6.4 Å. The polaron is bound by 273 meV, and its mass is 14. The polaron's binding and mass are unsure, since so strongly coupled a carrier may well trap itself and hop, which a large polaron's model doesn't describe. None of these numbers for the electrons counts as a value, since the crystal would distort.", "Holes, at the zone-boundary point k = (0, 0, 1.5): the conductivity mass is 3.5, and α uses ⟨√m⟩² = 4.1, over 2 bands. Summed over the polar modes, α is 7.95, and with a mean phonon of 43 meV the length √(ħ/2mω) is 4.7 Å. The polaron is bound by 412 meV, and its mass is 160. The bands' mixing, which is left out, would make the polaron heavier. By direction and band, the masses run from about 2.2 to 15 or more, so one mass stands for them only roughly. The polaron's binding and mass are unsure, since so strongly coupled a carrier may well trap itself and hop, which a large polaron's model doesn't describe. None of these numbers for the holes counts as a value, since the crystal would distort, and since in r²SCAN another valley at Γ, or a flat stretch of the band, lies within 0.05 eV of their edge, and the model leaves that out."]}, "run_times": {"this_property": ["r²SCAN DFPT Γ-point phonons, permittivity and Born charges with their ground state (13 atoms, 4×4×4 k-mesh, further k-points of its own for the field's response): 30 s on 16 vCPUs (Intel Xeon).", "r²SCAN single point with band energies (13 atoms, 4×4×4 k-mesh, bands at 98 k-points): 6 s on 16 vCPUs (Intel Xeon).", "r²SCAN single point with band energies, 4 runs (13 atoms, 4×4×4 k-mesh): from 10 s (bands at 3 k-points) to 25 s (bands at 56 k-points) on 4 vCPUs (Intel Xeon), summing to 59 s.", "Together these used 14 vCPU-minutes."]}}